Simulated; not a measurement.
{"formula": "Cr6FeRh5", "space_group": "Immm", "property": "magnetic ground state among collinear orders", "method": {"name": "r²SCAN", "program": "dft", "known_error": "On metals of V to Ni other than oxides and halides in our tests, it told rightly whether a magnet has a net moment or is an antiferromagnet in 82 of 96, made strong magnets' net moments 14% too large on average, and gave moments to 13 of 22 that have no magnetic order. Its competing phases and elements may have used any of our builds. Put on one zero, their energies agreed within 0.13 meV per atom in nine of ten, but about one magnetic run in fifty ended in another state."}, "notes": ["The moments are spins alone, and a site's is that within a sphere whose radius is about 0.4 of its atom's shortest bond.", "A label such as Cr1 counts that element's sites, in the structure's order.", "r²SCAN puts the magnetic metals Cr, Fe and Co too low in energy beside many of their compounds, so one that has been made can seem unstable, most of all where that element is among its competing phases.", "Plain r²SCAN's moments in the antiferromagnetic metals that we tested were about right where the measured ones are large, but 1 to 2 μB too high where those are about 2 μB or less. Plain r²SCAN also gives moments, small or large, to many metals that have no magnetic order.", "r²SCAN's large moments on Cr made several metals' volumes over 5% too large in our tests."], "caution": "Some of these results are doubtful; see the notes after them.", "values": {"magnetic_order": "antiferromagnetic", "kind_of_order_is_decided_in_this_method": true, "net_moment_μB_per_formula_unit": 0.0, "site_moments_μB": {"Cr1": [2.84, -2.84], "Cr2": [2.92, -2.92], "Fe": [3.05, -3.05], "Rh1": [0.08, -0.08], "Rh2": [0.16, -0.16]}, "list_of_orders": [{"order": "the ground state's order (spins opposed in all of the Cr1–Cr2 pairs at 2.67 Å, all of the Cr2–Cr2 pairs at 2.67 Å and all of the Cr2–Fe pairs at 2.68 Å)", "energy_meV_per_magnetic_atom": -462}, {"order": "spins opposed in all of the Cr1–Cr2 pairs at 2.67 Å, all of the Cr2–Cr2 pairs at 2.67 Å and none of the Cr2–Fe pairs at 2.68 Å", "energy_meV_per_magnetic_atom": -417}, {"order": "spins opposed in all of the Cr1–Cr2 pairs at 2.67 Å, half of the Cr2–Cr2 pairs at 2.67 Å and all of the Cr2–Fe pairs at 2.68 Å", "energy_meV_per_magnetic_atom": -365}, {"order": "Cr opposed to Fe (spins opposed in none of the Cr1–Cr2 pairs at 2.67 Å, none of the Cr2–Cr2 pairs at 2.67 Å and all of the Cr2–Fe pairs at 2.68 Å)", "energy_meV_per_magnetic_atom": -146}, {"order": "parallel spins", "energy_meV_per_magnetic_atom": 0}]}, "structure": {"cell": {"a": 3.85, "b": 7.622, "c": 11.09}, "sites": [["Cr", "4g", 0, 0.2667, 0], ["Cr", "8l", 0, 0.2462, 0.3334], ["Fe", "2b", 0, 0.5, 0.5], ["Rh", "2c", 0.5, 0.5, 0], ["Rh", "4i", 0, 0, 0.1502], ["Rh", "4j", 0.5, 0, 0.3254]], "relaxed_in": "r²SCAN", "starting_structure": "a calculated one from the Alexandria database"}, "ground_state": {"method": "r²SCAN", "program": "dft", "energy_above_hull_meV_per_atom": 55}, "notes_on_the_results": {"notes": ["By their coarse meshes of k-points, the list's energies can be several meV off.", "Spins are opposed in all of the Cr1–Cr2 pairs at 2.67 Å and in all of the Cr2–Cr2 pairs at 2.67 Å. The spins form alternating (001) layers, 1.8 Å apart.", "This is the lowest state found from 44 collinear starts. The list's distances and energies, per Cr or Fe atom, are from rougher runs with fewer k-points, on one structure close to the final one. With the two compared states relaxed and with the full k-points, this state lies 153 meV per Cr or Fe atom below the state that parallel spins led to. Some spins of a parallel start turned over by themselves, so there is no relaxed parallel state to compare with. The list leaves out further states, from −337 up."]}}